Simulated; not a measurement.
{"material": "amorphous La₉₀Al₁₀ oxynitride with 20% N", "family": "amorphous high-κ oxides", "design": {"base": "La", "second": "Al", "second_percent": 10, "third": null, "third_percent": 0, "fourth": null, "fourth_percent": 0, "nitrogen": 20}, "nominal_atomic_percent": {"Al": 4.23, "La": 38.08, "N": 11.54, "O": 46.15}, "method": "One cell of this glass, which learned potentials quenched from the melt and DFT then relaxed. One cell's values scatter about the glass's. Springs kept the hot anions from pairing. So fast a quench leaves more disorder than a real glass has, and the composition may really crystallise or unmix. VASP then calculated the cells in r²SCAN+rVV10 at one k-point, without spin. A cell counts as relaxed if no force is over 0.15 eV/Å. A learned potential proposes how the ions follow a strain or a field, and directions in which it slides are pinned. That can leave one cell's modulus a fifth too high. The moduli are Voigt's averages, an upper bound. Neighbours are counted within 1.32 times the cation's usual distance to its three nearest anions, and their means are over the cations. The mean bond length averages each kind of bond's median. The formation energy is from the elements' crystals and molecules, whose runs had their own cutoff and k-meshes, with no correction. The electrons' responses are plain r²SCAN's. The spectrum is of independent electrons on a finer mesh, with the empty bands raised by HSE06's shift. Tauc's line is fitted where α is 30,000 to 200,000 per cm, and no gap is given where it ends well below the cells' lowest transitions. The index is at 633 nm, from ε∞ in a finite field, with that spectrum's dispersion.", "check_against_measurements": {"summary": "Against measurements on dense films and bulk glasses of oxides and oxynitrides, this method's mean error, and its root-mean-square error in a change, were: density 1% low and 5% (45 cases); Young's modulus 18% low and 21% (29 cases); index 1% high and 3% (34 cases); dielectric constant κ 3% low and 37% (76 cases); Tauc gap 13% low and 23% (31 cases, and 1 with no value). Over amorphous materials of all sorts, they were 1% high and 2% for 50 bond lengths, and 1% high and 13% for 53 coordination numbers. No formation energy or thermal conductivity was compared.", "properties": {"density": {"bar": "met", "least_change_taken_as_resolved": "12%"}, "Young's modulus": {"bar": "missed, with an error in a change of 21% (23% among films), against a bar of 11% and 64% for predicting no change", "least_change_taken_as_resolved": "26%"}, "refractive index": {"bar": "missed, with an error in a change of 4.1% among films, against a bar of 3.5% and 19% for predicting no change", "least_change_taken_as_resolved": "7%"}, "dielectric constant κ": {"bar": "missed, with an error in a change of 37% (45% among films), against a bar of 15% and 90% for predicting no change", "least_change_taken_as_resolved": "57%"}, "Tauc gap": {"bar": "missed, with an error in a change of 23%, against a bar of 9% and 39% for predicting no change", "least_change_taken_as_resolved": "26%"}, "mean bond length": {"bar": "missed, with an error in a change of 2.7% among films, against a bar of 2% and 22% for predicting no change", "least_change_taken_as_resolved": "4%"}, "mean coordination number": {"bar": "missed, with an error in a change of 13% (15% among films), against a bar of 10% and 69% for predicting no change", "least_change_taken_as_resolved": "17%"}}}, "known_limit": "In the comparison with measurements, five of nine films with much La or Zr had a calculated κ of 1.6 to 1.8 times the measured one, though two of LaLuO₃ had a third too little. So a rise in κ that comes from adding either may not be real.", "atoms_in_the_cell": {"Al": 5, "La": 39, "N": 12, "O": 48}, "density_g_per_cm3": 6.037, "youngs_modulus_gpa": 74.334, "mean_coordination": 5.955, "mean_bond_length_angstrom": 2.44, "formation_energy_ev_per_atom": -3.111, "bulk_modulus_gpa": 72.522, "shear_modulus_gpa": 27.963, "failures": [], "structure_from_the_learned_potential": {"cubic_cell_side_angstrom": 12.152, "positions_angstrom": {"Al": [[11.261, 0.659, 4.27], [11.32, 11.52, 9.926], [5.506, 1.195, 11.382], [8.871, 9.626, 8.231], [4.268, 3.169, 9.545]], "La": [[0.1, 0.939, 0.975], [10.047, 6.596, 11.829], [3.249, 8.81, 8.165], [2.937, 2.987, 0.431], [8.861, 10.532, 4.252], [11.042, 4.162, 6.097], [4.788, 4.422, 3.295], [1.564, 6.572, 5.729], [6.837, 7.845, 9.766], [7.57, 8.455, 1.385], [4.776, 10.555, 0.551], [9.4, 0.689, 7.586], [2.166, 6.061, 9.906], [5.197, 5.9, 6.624], [10.61, 3.861, 2.52], [5.615, 11.914, 8.002], [8.375, 1.032, 1.917], [4.207, 8.159, 3.779], [4.861, 0.477, 3.528], [2.744, 11.965, 10.249], [7.109, 4.047, 0.157], [7.926, 11.237, 10.875], [7.855, 2.705, 5.097], [1.353, 6.137, 1.969], [10.54, 10.177, 1.183], [1.216, 2.662, 8.901], [1.542, 2.931, 4.031], [8.602, 7.221, 6.206], [2.178, 0.01, 6.579], [10.863, 7.383, 3.631], [11.259, 6.751, 8.512], [10.254, 2.297, 10.695], [4.605, 6.732, 0.244], [1.046, 8.965, 11.67], [7.368, 3.448, 8.731], [7.759, 5.743, 3.31], [4.048, 2.765, 6.443], [11.534, 9.688, 6.467], [1.378, 10.266, 3.415]], "N": [[0.855, 3.552, 1.729], [3.452, 11.012, 8.145], [3.667, 2.416, 3.152], [5.773, 2.823, 10.606], [8.606, 8.163, 3.747], [2.821, 3.995, 10.37], [10.51, 11.865, 11.574], [7.695, 3.402, 2.534], [7.257, 10.137, 8.831], [3.41, 1.752, 8.59], [11.116, 7.316, 6.182], [9.152, 5.094, 4.953]], "O": [[3.963, 0.847, 0.12], [11.817, 7.893, 1.314], [1.484, 2.359, 6.435], [9.326, 8.708, 11.928], [9.177, 7.93, 8.685], [6.721, 0.616, 0.38], [9.023, 9.656, 6.461], [5.832, 6.604, 4.472], [7.106, 6.477, 11.997], [11.213, 9.677, 4.015], [3.59, 6.314, 2.437], [0.851, 0.491, 3.949], [3.688, 7.678, 6.163], [10.216, 10.681, 8.738], [9.729, 5.919, 1.813], [12.058, 6.972, 10.655], [9.43, 2.984, 7.263], [8.282, 10.636, 1.834], [5.44, 11.943, 10.321], [1.302, 7.552, 8.02], [6.512, 9.454, 11.619], [7.028, 1.602, 7.179], [3.134, 4.753, 5.303], [1.506, 10.103, 5.82], [5.961, 3.86, 5.354], [1.683, 7.839, 3.742], [3.792, 10.597, 2.962], [2.313, 6.918, 12.09], [7.089, 6.276, 7.818], [0.682, 10.618, 9.951], [3.166, 9.836, 11.372], [0.165, 5.193, 4.143], [7.341, 0.531, 4.017], [5.26, 8.448, 1.706], [11.428, 0.955, 8.985], [5.04, 4.064, 8.174], [10.185, 2.329, 0.837], [1.15, 1.567, 11.213], [4.43, 7.26, 9.652], [10.604, 11.973, 5.676], [4.28, 0.501, 5.72], [10.902, 2.406, 4.405], [0.738, 10.777, 1.182], [8.962, 4.308, 10.629], [0.226, 4.728, 8.18], [4.936, 4.519, 0.885], [10.445, 0.058, 2.805], [8.498, 1.304, 9.715]]}}, "structure_relaxed_by_dft": {"cubic_cell_side_angstrom": 12.13, "positions_angstrom": {"Al": [[11.249, 0.657, 4.242], [11.27, 11.493, 9.859], [5.494, 1.223, 11.401], [8.808, 9.63, 8.192], [4.174, 3.145, 9.437]], "La": [[0.189, 0.986, 1.047], [9.789, 6.403, 11.64], [3.138, 8.856, 8.343], [2.909, 3.038, 0.247], [8.896, 10.507, 4.23], [10.993, 4.231, 6.035], [4.8, 4.345, 3.336], [1.567, 6.541, 5.841], [6.789, 7.829, 9.757], [7.569, 8.474, 1.354], [4.64, 10.433, 0.525], [9.396, 0.704, 7.51], [2.121, 6.059, 9.846], [5.15, 5.945, 6.709], [10.69, 3.921, 2.5], [5.631, 11.932, 8.077], [8.421, 1.07, 1.961], [4.225, 8.16, 3.874], [4.964, 0.323, 3.586], [2.696, 11.971, 10.246], [7.011, 3.879, 0.15], [7.884, 11.226, 10.887], [7.873, 2.744, 5.046], [1.426, 6.196, 2.05], [10.51, 10.214, 1.095], [1.153, 2.668, 8.731], [1.592, 2.899, 4.095], [8.489, 7.215, 6.168], [2.311, 12.124, 6.499], [10.834, 7.37, 3.636], [11.168, 6.749, 8.499], [10.134, 2.165, 10.701], [4.616, 6.699, 0.261], [0.974, 8.89, 11.63], [7.322, 3.555, 8.642], [7.713, 5.766, 3.255], [4.296, 2.644, 6.35], [11.543, 9.631, 6.51], [1.276, 10.159, 3.323]], "N": [[1.025, 3.468, 1.758], [3.467, 11.004, 8.196], [3.856, 2.308, 3.727], [5.598, 2.826, 10.559], [8.637, 8.21, 3.624], [2.717, 4.01, 10.22], [10.415, 11.851, 11.483], [7.555, 3.404, 2.565], [7.197, 10.131, 8.809], [3.344, 1.712, 8.52], [10.999, 7.194, 6.172], [9.167, 5.113, 4.785]], "O": [[4.035, 0.859, 0.287], [0.007, 8.163, 1.565], [1.341, 2.264, 6.389], [9.358, 8.641, 11.886], [9.093, 7.935, 8.637], [6.986, 1.058, 0.2], [8.957, 9.642, 6.426], [6.015, 6.811, 4.675], [7.118, 6.421, 11.975], [11.2, 9.621, 4.132], [3.645, 6.3, 2.5], [0.826, 0.542, 3.763], [3.613, 7.699, 6.321], [10.179, 10.662, 8.67], [9.78, 5.933, 1.713], [11.937, 6.839, 10.709], [9.382, 3.028, 7.216], [8.191, 10.713, 1.634], [5.41, 11.866, 10.471], [1.078, 7.77, 8.054], [6.423, 9.37, 11.582], [6.785, 1.777, 7.097], [3.195, 4.79, 5.426], [1.457, 10.163, 5.766], [6.054, 4.026, 5.344], [1.754, 7.793, 3.869], [3.723, 10.476, 2.979], [2.322, 6.829, 12.062], [7.186, 6.039, 7.857], [0.663, 10.618, 9.9], [3.118, 9.681, 11.239], [0.209, 5.145, 4.131], [7.432, 0.477, 4.063], [5.264, 8.406, 1.743], [11.36, 0.956, 8.944], [4.963, 4.067, 8.125], [10.242, 2.341, 0.89], [1.194, 1.57, 11.18], [4.484, 7.178, 9.578], [10.643, 11.956, 5.67], [4.512, 0.233, 5.778], [10.773, 2.38, 4.334], [0.786, 10.847, 1.051], [8.89, 4.249, 10.614], [0.363, 4.849, 8.011], [4.89, 4.47, 0.903], [10.444, 12.093, 2.798], [8.404, 1.224, 9.567]]}}, "run_times": ["melt and quench on the learned potential PET-MAD-S 1.6 (with VASP's single points, to correct its pressure), 6 runs (97 to 104 atoms): 5,110 to 9,620 s each on 4 vCPUs (AMD EPYC, Intel Xeon).", "r²SCAN+rVV10 relaxation in VASP, 6 runs (97 to 104 atoms): 504 to 3,760 s each on 16 vCPUs (AMD EPYC, Intel Xeon).", "r²SCAN response to a field in VASP, 4 runs (97 to 99 atoms): 2,138 to 5,522 s each on 16 vCPUs (AMD EPYC, Intel Xeon).", "r²SCAN+rVV10 force constants in VASP, 4 runs (97 to 99 atoms): 1,301 to 1,868 s each on 16 vCPUs (AMD EPYC, Intel Xeon).", "r²SCAN+rVV10 elastic constants in VASP, 6 runs (97 to 104 atoms): 2,280 to 5,053 s each on 16 vCPUs (AMD EPYC, Intel Xeon).", "HSE06 levels in VASP, 4 runs (97 to 99 atoms): 512 to 591 s each on 16 vCPUs (AMD EPYC, Intel Xeon).", "r²SCAN optical spectrum in VASP, 4 runs (97 to 99 atoms): 1,578 to 2,293 s each on 16 vCPUs (AMD EPYC).", "r²SCAN response to a field in VASP (again, by damped steps, as the Born charges had missed their sum rule) (97 atoms): 8,061 s on 16 vCPUs (AMD EPYC)."]}